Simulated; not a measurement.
{"formula": "HfNb2As", "space_group": "Cmcm", "property": "plasma frequency and Fermi velocity", "method": {"name": "r²SCAN", "program": "The DFT code and BoltzTraP2 26.3.1", "known_error": "In our tests on 28 metals, its plasma frequencies missed the measured ones by 13% in the median and were mostly too high, most of all in the magnets Fe and FeSn, at 1.7 and 2.6 times the measured."}, "notes": ["BoltzTraP2 interpolated the bands from 258 irreducible k-points. The sums over the Fermi surface are at 300 K, without spin–orbit coupling. The plasma frequency is Drude's, unscreened. All electrons are taken to have one mean free path λ, which isn't calculated. Correlations that make electrons heavier are left out."], "values": {"plasma_frequency_eV": 3.7, "rms_fermi_velocity_1e5_m_per_s": 4.78, "resistivity_times_mean_free_path_1e-16_ohm_m2": 18.0, "lowest_plasma_frequency_eV": 3.61, "highest_plasma_frequency_eV": 3.84, "resistivity_times_mean_free_path_along_best_axis_1e-16_ohm_m2": 17.7, "resistivity_times_mean_free_path_along_worst_axis_1e-16_ohm_m2": 18.4}, "structure": {"cell": {"a": 3.552, "b": 10.037, "c": 8.235}, "sites": [["Hf", "4c", 0, 0.0389, 0.25], ["Nb", "8f", 0, 0.3537, 0.0515], ["As", "4c", 0, 0.7531, 0.25]], "relaxed_in": "r²SCAN", "starting_structure": "a calculated one from the Alexandria database"}, "ground_state": {"method": "r²SCAN", "program": "dft", "energy_above_hull_meV_per_atom": 42, "magnetic_order": "none"}, "notes_on_the_results": {"notes": ["The plasma frequency is 3.84 eV along c, 3.66 along a and 3.61 along b, with a root mean square of 3.70. On their own k-mesh, these sums have 0.42 states per eV and atom at the Fermi level.", "The resistivity times λ is 17.7 × 10⁻¹⁶ Ω m² along b, 18.1 along a and 18.4 along c, with a harmonic mean of 18.0."]}, "run_times": {"this_property": ["r²SCAN single point with band energies (8 atoms, 288 k-points, bands at 120 k-points): 23 s on 4 vCPUs (AMD EPYC).", "r²SCAN single point with band energies, 2 runs (8 atoms, 288 k-points): 15 s (bands at 258 k-points) and 16 s (bands at 320 k-points) on 16 vCPUs (AMD EPYC).", "BoltzTraP2, band interpolation and Boltzmann transport, 2 runs (8 atoms, 6 bands): 8 s (120 irreducible k-points) and 8 s (258 irreducible k-points) on 4 vCPUs (AMD EPYC).", "Together these used 11 vCPU-minutes."]}}